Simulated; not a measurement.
{"formula": "C8H10CdCl2N4", "space_group": "Pc", "property": "surface energy and band edges", "of": {"face": "(1 0 -2)", "terminations": ["H, with H at 0.86 Å beneath it as cut", "Cl, with H at 1.48 Å beneath it as cut"]}, "method": {"name": "r²SCAN+rVV10 on a slab", "program": "dft"}, "notes": ["The cut isn't flat, but goes round some atoms.", "The cut breaks no bond between nearest neighbours.", "The slab's two sides differ, so its energy and stress are their means, and any pair of numbers is in the order of the terminations.", "The slab is bare and stoichiometric. A learned potential (PET-OMat) chose its cut.", "The remaining notes are on the crystal's structure and ground state.", "The gap in r²SCAN+rVV10 is typically 20 to 30% too narrow, by our tests."], "caution": "Some of these results are doubtful; see the notes after them.", "structure": {"cell": {"a": 8.239, "b": 5.765, "c": 12.802, "beta": 112.96}, "sites": [["Cd", "2a", -0.0042, 0.0035, -0.0039], ["C", "2a", 0.0728, 0.4614, 0.8681], ["C", "2a", 0.1992, 0.2331, 0.2818], ["C", "2a", 0.3087, 0.2602, 0.9583], ["C", "2a", 0.3587, 0.4459, 0.9116], ["C", "2a", 0.6065, 0.4206, 0.2337], ["C", "2a", 0.6656, 0.2342, 0.3043], ["C", "2a", 0.7518, 0.2495, 0.6778], ["C", "2a", 0.8937, 0.4478, 0.3264], ["N", "2a", 0.1307, 0.2703, 0.9305], ["N", "2a", 0.2091, 0.4295, 0.355], ["N", "2a", 0.7511, 0.4465, 0.7485], ["N", "2a", 0.8444, 0.252, 0.3614], ["H", "2a", 0.0672, 0.1601, 0.2513], ["H", "2a", 0.2259, 0.2931, 0.2093], ["H", "2a", 0.2946, 0.1013, 0.328], ["H", "2a", 0.3886, 0.1229, 0.0105], ["H", "2a", 0.4849, 0.4952, 0.9118], ["H", "2a", 0.4774, 0.4722, 0.175], ["H", "2a", 0.5932, 0.0895, 0.3181], ["H", "2a", 0.6275, 0.157, 0.6542], ["H", "2a", 0.7675, 0.3123, 0.6019], ["H", "2a", 0.8596, 0.1334, 0.7243], ["Cl", "2a", 0.239, 0.2146, 0.6327], ["Cl", "2a", 0.7688, 0.2193, 0.031]], "relaxed_in": "r²SCAN+rVV10", "starting_structure": "a measured one from the Crystallography Open Database", "slab": {"atoms": 150, "thickness_A": 17.7, "surface_cell": {"a": 5.76, "b": 16.46, "gamma": 90.0}}}, "values": {"mean_surface_energy_J_per_m2": null, "ionisation_energy_eV": null, "electron_affinity_eV": null}, "ground_state": {"method": "r²SCAN+rVV10", "program": "dft", "energy_above_hull_meV_per_atom": 193, "magnetic_order": "none"}, "notes_on_the_results": {"notes": ["As cut, the slab has an electric field inside, from a polar cut or from charge that passes between its sides, and it wasn't relaxed. Another termination of this face needn't have one. Such a field tilts a slab's levels, and makes its energy depend on its thickness. So its figures are unreliable, and none is given as a value.", "The remaining notes are on the crystal's structure and ground state.", "The crystal's relaxation moved far from the starting structure.", "Its volume ends 6% smaller and its cell's c ends 16% shorter than in the measured structure from which it began. The calculation leaves out thermal and zero-point expansion."], "on_the_method": {"known_error": "None applies, since it gives no value."}}, "run_times": {"this_property": ["The learned potential PET-OMat, first guess at the structure, which DFT may not use (50 atoms): 18 s on 4 vCPUs (Intel Xeon).", "The learned potential PET-OMat, screening and relaxations of candidate slabs, 9 runs: from 11 s (at most 128 atoms) to 17 min (at most 200 atoms, 9 faces) on 16 vCPUs, summing to 60 min.", "r²SCAN+rVV10 single point, 21 runs: from 11 s (50 atoms, 30 k-points) to 8.7 min (200 atoms, 40 k-points, cell with vacuum) on 16 vCPUs, summing to 35 min.", "r²SCAN+rVV10 relaxation in a fixed cell, 2 runs (150 atoms, 4 k-points, cell with vacuum): 2.5 min (15 steps) and 3.6 min (21 steps) on 16 vCPUs (AMD EPYC).", "r²SCAN+rVV10 single point with band energies (50 atoms, 12 k-points, bands at 1 k-point): 8 s on 16 vCPUs (AMD EPYC).", "HSE06 single point with band energies (50 atoms, 12 k-points, bands at 2 k-points): 29 s on 16 vCPUs (AMD EPYC).", "Together these used 27 vCPU-hours.", "These runs were for 7 cuts of its faces together."]}}